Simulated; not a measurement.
{"formula": "V12MoSn3", "space_group": "Pmmm", "property": "plasma frequency and Fermi velocity", "method": {"name": "r²SCAN", "program": "The DFT code and BoltzTraP2 26.3.1", "known_error": "In our tests on 28 metals, its plasma frequencies missed the measured ones by 13% in the median and were mostly too high, most of all in the magnets Fe and FeSn, at 1.7 and 2.6 times the measured."}, "notes": ["BoltzTraP2 interpolated the bands from 1720 irreducible k-points. The sums over the Fermi surface are at 300 K, without spin–orbit coupling. The plasma frequency is Drude's, unscreened. All electrons are taken to have one mean free path λ, which isn't calculated. Correlations that make electrons heavier are left out.", "These are the figures of the magnetic order that is given, and can change much with that order."], "caution": "The crystal's structure or ground state is in some doubt; see the notes after the results.", "values": {"plasma_frequency_eV": 1.84, "rms_fermi_velocity_1e5_m_per_s": 1.34, "resistivity_times_mean_free_path_1e-16_ohm_m2": 21.2, "lowest_plasma_frequency_eV": 1.73, "highest_plasma_frequency_eV": 1.94, "resistivity_times_mean_free_path_along_best_axis_1e-16_ohm_m2": 19.4, "resistivity_times_mean_free_path_along_worst_axis_1e-16_ohm_m2": 23.1}, "structure": {"cell": {"a": 4.911, "b": 4.929, "c": 9.801}, "sites": [["V", "2i", 0.26, 0, 0], ["V", "2j", 0.2507, 0, 0.5], ["V", "2r", 0, 0.5, 0.1176], ["V", "2r", 0, 0.5, 0.3717], ["V", "4v", 0.5, 0.2592, 0.2408], ["Mo", "1f", 0.5, 0.5, 0], ["Sn", "1h", 0.5, 0.5, 0.5], ["Sn", "2q", 0, 0, 0.2489]], "relaxed_in": "r²SCAN", "starting_structure": "a calculated one from the Alexandria database"}, "ground_state": {"method": "r²SCAN", "program": "dft", "energy_above_hull_meV_per_atom": 44, "magnetic_order": "antiferromagnetic"}, "notes_on_the_results": {"notes": ["The plasma frequency is 1.94 eV along a, 1.85 along b and 1.73 along c, with a root mean square of 1.84. On their own k-mesh, these sums have 1.07 states per eV and atom at the Fermi level.", "The resistivity times λ is 19.4 × 10⁻¹⁶ Ω m² along a, 21.4 along b and 23.1 along c, with a harmonic mean of 21.2.", "The remaining notes are on the crystal's structure and ground state.", "DFT often gives a metal weak moments that the real one lacks, so this one's may not be real.", "In its magnetic order, a distortion strains the crystal by up to 0.3% and shifts atoms by up to 0.02 Å, which is averaged out in the structure that is given."]}, "run_times": {"this_property": ["r²SCAN single point with band energies, 11 runs (16 atoms, 392 k-points, spin-polarised): from 2.0 min (bands at 88 k-points) to 3.2 min (bands at 430 k-points) on 16 vCPUs (AMD EPYC), summing to 31 min.", "BoltzTraP2, band interpolation and Boltzmann transport, 4 runs (16 atoms, 24 bands): from 6 s (88 irreducible k-points) to 19 s (1,720 irreducible k-points) on 4 vCPUs (AMD EPYC), summing to 38 s.", "Together these used 8.3 vCPU-hours."]}}